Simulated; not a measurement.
{"formula": "Ce3Os4Ge13", "space_group": "P4_2mc", "property": "magnetic ground state among collinear orders", "method": {"name": "r²SCAN", "program": "dft", "known_error": "On compounds of Ce, Yb and the actinides in our tests, it told rightly whether a magnet has a net moment or is an antiferromagnet in 29 of 41, and gave moments to 30 of 43 that have no magnetic order. Its competing phases and elements may have used any of our builds. Put on one zero, their energies agreed within 0.13 meV per atom in nine of ten, but about one magnetic run in fifty ended in another state."}, "notes": ["The moments are spins alone, and a site's is that within a sphere whose radius is about 0.4 of its atom's shortest bond.", "A label such as Ce2 counts that element's sites, in the structure's order.", "The values with spin–orbit coupling rest on a further run, with no atom moved and the spins started along c. All the others leave it out. A small change in Ce's spin doesn't show that the coupling matters little.", "r²SCAN leaves the 4f electron of trivalent Ce at the Fermi level, which can make an insulator a metal. A partly filled 4f shell has several states in r²SCAN, and a calculation can end in one that is up to 0.1 eV per atom above the lowest.", "r²SCAN can give a metal moments that are too large, or that the real one lacks, and can choose the wrong order.", "The moment on Ce is the spin alone, without the orbital moment, which opposes the spin and is usually larger."], "caution": "Some of these results are doubtful; see the notes after them.", "structure": {"cell": {"a": 9.055, "c": 9.109}, "sites": [["Ce", "2a", 0, 0, 0], ["Ce", "4e", 0.2498, 0.5, 0.2439], ["Os", "8f", 0.2493, 0.2514, 0.4951], ["Ge", "2c", 0, 0.5, 0.7645], ["Ge", "4d", 0.3382, 0, 0.9149], ["Ge", "4d", 0.3575, 0, 0.5326], ["Ge", "4e", 0.252, 0.5, 0.6162], ["Ge", "4e", 0.3273, 0.5, 0.901], ["Ge", "8f", 0.146, 0.2017, 0.7449]], "relaxed_in": "r²SCAN", "starting_structure": "a calculated one from the Materials Project"}, "values": {"magnetic_order": "antiferromagnetic", "kind_of_order_is_decided_in_this_method": false, "net_moment_μB_per_formula_unit": 0.0, "site_moments_μB": {"Ce2": [0.61, -0.61], "Ce1": [0.62, -0.62]}, "with_spin_orbit": {"sizes_of_spin_moments_μB": {"Ce": 0.56}}, "without_it_on_the_same_k_points": {"sizes_of_spin_moments_μB": {"Ce": 0.61}}, "list_of_orders_from_another_structure_or_filling": [{"order": "spins opposed in none of the Ce–Ce pairs at 4.54 Å and 2/3 at 5.56 Å", "energy_meV_per_magnetic_atom": -13.5}, {"order": "the ground state's order (spins opposed in 1/3 of the Ce–Ce pairs at 4.54 Å and 2/3 at 5.56 Å)", "energy_meV_per_magnetic_atom": -9.8}, {"order": "spins opposed in half of the Ce–Ce pairs at 4.54 Å and half at 5.56 Å", "energy_meV_per_magnetic_atom": -5.4}, {"order": "spins opposed in 2/3 of the Ce–Ce pairs at 4.54 Å and half at 5.56 Å", "energy_meV_per_magnetic_atom": -2.5}, {"order": "parallel spins", "energy_meV_per_magnetic_atom": 0}, {"order": "spins opposed in all of the Ce–Ce pairs at 4.54 Å and half at 5.56 Å", "energy_meV_per_magnetic_atom": 17.7}]}, "ground_state": {"method": "r²SCAN", "program": "dft", "energy_above_hull_meV_per_atom": 51}, "notes_on_the_results": {"notes": ["By their coarse meshes of k-points, the list's energies can be several meV off.", "The runs in the list of orders had another structure, spin state or filling of the orbitals than the ground state, so their energies don't measure the coupling of its spins.", "The crystal's relaxation moved far from the starting structure.", "The crystal's relaxation began in space group Pm-3n with 40 atoms in the primitive cell, and didn't keep that symmetry.", "The magnetic order is undecided, since the lowest states are too close to rank with confidence. One of them has a net moment of 0.7 μB per formula unit, and the values are for another. Spins are parallel out to 4.53 Å, and opposed in all of the Ce1–Ce1 pairs at 4.55 Å and in none of the Ce1–Ce2 pairs at 5.53 Å. The spins form (001) layers 2.3 Å apart, two up and two down. In the usual cubic axes of the undistorted crystal, they are (100) layers.", "This is the lowest state found from nine collinear starts. The list's distances and energies, per Ce, are from rougher runs with fewer k-points, on the structure to which parallel spins first relaxed. With the two compared states relaxed and with the full k-points, this state lies 6.1 meV per Ce below parallel spins. The order that is lowest in the list ends 1.6 meV per Ce above this one. The list leaves out further states, from −0.6 up.", "Parallel spins gain 76 meV per Ce by a distortion that changes the crystal's symmetry, to which an opposed order led, and the comparison allows for that. Much of that gain may come from another filling of the f orbitals, and not from the atoms' moves."]}}